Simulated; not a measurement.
{"material": "Cd(0001) on V-ended SrVO₃(001) (cubic perovskite structure)", "family": "metal films on metallic oxides", "design": {"metal": "Cd(0001)", "substrate": "SrVO3(001):V"}, "interface": "Cd(0001) on V-ended SrVO₃(001) (cubic perovskite structure)", "metal_structure": "hcp", "model": "A clean film on a clean face, at 0 K. It is strained to a common cell with at least six of its atoms to a layer, and never to a smaller one or a multiple of that, even where the two lattices match, so it usually meets the face at many different sites. The work of adhesion is the work to part them, or twice the metal's surface energy if that is less. The contact angle follows from it by the Young–Dupré equation.", "method": "r²SCAN+rVV10 with PAW at 450 eV, in the DFT code. The learned potential PET-MAD searched for the face's reconstruction and the film's placing, and DFT relaxed the lowest that it found, with the ceramic's lower half held and the film's outer layers rigid. There is no dipole correction. Each material's crystal and surface energy, and an insulator's band edges, were calculated once beforehand, and aren't among this design's timed runs.", "check_against_measurements": {"summary": "No measurement of wetting was found for these crystals, so the values are unchecked. On insulating oxides and halides, the same method's changes were 0.73 J/m² off, against 0.84 for predicting none.", "properties": {}}, "warnings": ["This face's ending names its highest atoms, or an ionic crystal's highest cation, which needn't make up its whole outer plane."], "caution": "Some of these results are doubtful; see the notes after them.", "work_of_adhesion_J_per_m2": 0.76, "work_to_part_J_per_m2": 0.76, "work_to_part_before_sides_relax_J_per_m2": 0.81, "work_to_part_by_PET_MAD_J_per_m2": 0.31, "given_back_as_sides_relax_J_per_m2": {"film": 0.02, "ceramic": 0.03}, "contact_angle_degrees": 48, "metal_surface_energy_J_per_m2": 0.46, "ceramic_surface_energy_mean_of_both_faces_J_per_m2": 1.51, "first_layer_above_highest_ceramic_atom_angstrom": 2.61, "first_layer_to_nearest_ceramic_atom": {"Cd–Sr": {"least_angstrom": 4.74, "mean_angstrom": 4.78, "film_atoms": 9, "film_atoms_near_the_least": 9, "near_means_within_angstrom": 0.35}, "Cd–O": {"least_angstrom": 2.52, "mean_angstrom": 2.74, "film_atoms": 9, "film_atoms_near_the_least": 6, "near_means_within_angstrom": 0.35}, "Cd–V": {"least_angstrom": 3.13, "mean_angstrom": 3.16, "film_atoms": 9, "film_atoms_near_the_least": 9, "near_means_within_angstrom": 0.35}}, "in_the_top_angstrom_of_a_cell_of_the_bare_face": "2 O and 1 V", "area_angstrom2": 72.9, "film_principal_strains": [0.05, 0.0103], "angle_as_laid_between_film_shortest_in_plane_bond_and_face_shortest_repeat_degrees": 15.9, "k_mesh": [5, 2, 1], "crystals": ["SrVO₃ is indexed in Pm-3m, with a = 3.818 Å, as DFT relaxed it. It started from the Crystallography Open Database's entry 1512117, which PET-MAD relaxed first."], "structure_relaxed_by_PET_MAD": {"cell_angstrom": [[3.818, 3.818, 0.0], [-11.453, 7.636, 0.0], [0.0, 0.0, 31.617]], "elements": ["Sr", "Sr", "Sr", "Sr", "Sr", "O", "O", "O", "O", "O", "V", "V", "V", "V", "V", "O", "O", "O", "O", "O", "O", "O", "O", "O", "O", "Sr", "Sr", "Sr", "Sr", "Sr", "O", "O", "O", "O", "O", "V", "V", "V", "V", "V", "O", "O", "O", "O", "O", "O", "O", "O", "O", "O", "Sr", "Sr", "Sr", "Sr", "Sr", "O", "O", "O", "O", "O", "V", "V", "V", "V", "V", "O", "O", "O", "O", "O", "O", "O", "O", "O", "O", "Cd", "Cd", "Cd", "Cd", "Cd", "Cd", "Cd", "Cd", "Cd", "Cd", "Cd", "Cd", "Cd", "Cd", "Cd", "Cd", "Cd", "Cd", "Cd", "Cd", "Cd", "Cd", "Cd", "Cd", "Cd", "Cd", "Cd", "Cd", "Cd", "Cd", "Cd", "Cd", "Cd", "Cd", "Cd", "Cd"], "positions_angstrom": [[-7.636, 7.636, 5.658], [-3.818, 3.818, 5.658], [-3.818, 7.636, 5.658], [0.0, 0.0, 5.658], [0.0, 3.818, 5.658], [-5.726, 9.545, 5.5], [-1.909, 5.727, 5.5], [-5.726, 5.727, 5.5], [1.909, 1.909, 5.5], [-1.909, 1.909, 5.5], [-5.726, 9.545, 7.398], [-1.908, 5.727, 7.398], [-5.726, 5.727, 7.398], [-9.544, 9.545, 7.398], [-1.908, 1.909, 7.398], [-7.636, 9.545, 7.411], [-3.818, 5.727, 7.411], [-7.636, 5.727, 7.411], [0.0, 1.909, 7.411], [0.0, 5.727, 7.411], [-5.726, 7.636, 7.411], [-1.908, 3.818, 7.411], [-5.726, 3.818, 7.411], [-9.544, 7.636, 7.411], [1.909, 3.818, 7.411], [-7.636, 7.636, 9.326], [-3.818, 3.818, 9.326], [-3.818, 7.636, 9.326], [0.0, 0.0, 9.326], [0.0, 3.818, 9.326], [-5.727, 9.545, 9.326], [-1.909, 5.727, 9.326], [-5.727, 5.727, 9.326], [1.909, 1.909, 9.326], [-1.909, 1.909, 9.326], [-5.725, 9.545, 11.243], [-1.91, 5.729, 11.243], [-5.728, 5.726, 11.245], [1.908, 1.909, 11.24], [-1.911, 1.91, 11.24], [-7.633, 9.544, 11.253], [-3.818, 5.728, 11.259], [-7.635, 5.727, 11.244], [-0.002, 1.91, 11.247], [0.001, 5.728, 11.244], [-5.725, 7.636, 11.258], [-1.909, 3.821, 11.254], [-5.726, 3.819, 11.244], [-9.544, 7.637, 11.244], [1.91, 3.817, 11.246], [-7.641, 7.633, 13.207], [-3.826, 3.816, 13.21], [-3.815, 7.642, 13.213], [-11.453, 7.638, 13.199], [-0.001, 3.824, 13.2], [-5.709, 9.561, 13.175], [-1.892, 5.745, 13.176], [-5.744, 5.709, 13.18], [1.904, 1.903, 13.166], [-1.917, 1.902, 13.167], [-5.752, 9.539, 15.003], [-1.929, 5.711, 15.004], [-5.718, 5.749, 15.01], [-9.55, 9.559, 14.992], [-1.9, 1.917, 14.993], [-7.619, 9.528, 15.063], [-3.817, 5.734, 15.061], [-7.641, 5.743, 15.128], [-0.02, 1.939, 15.076], [0.026, 5.702, 15.116], [-5.719, 7.634, 15.062], [-1.926, 3.831, 15.062], [-5.716, 3.812, 15.132], [-9.573, 7.659, 15.111], [1.938, 3.795, 15.083], [-9.071, 10.984, 17.871], [-6.032, 11.735, 17.755], [-11.217, 13.09, 17.735], [-8.15, 13.877, 17.894], [-13.291, 15.209, 17.725], [-10.293, 16.019, 17.968], [-15.374, 17.285, 17.727], [-16.237, 14.346, 18.02], [-18.385, 16.472, 17.952], [-9.512, 12.613, 20.626], [-6.524, 13.446, 20.63], [-11.637, 14.718, 20.545], [-8.638, 15.572, 20.615], [-13.756, 16.837, 20.649], [-14.582, 13.879, 20.656], [-15.87, 18.959, 20.549], [-16.714, 16.015, 20.65], [-7.385, 10.503, 20.606], [-9.038, 10.956, 23.331], [-6.069, 11.804, 23.331], [-11.159, 13.077, 23.331], [-8.19, 13.925, 23.331], [-13.28, 15.198, 23.331], [-10.311, 16.046, 23.331], [-15.401, 17.319, 23.331], [-16.25, 14.349, 23.331], [-18.371, 16.47, 23.331], [-9.462, 12.652, 26.117], [-6.493, 13.501, 26.117], [-11.583, 14.774, 26.117], [-8.614, 15.622, 26.117], [-13.704, 16.894, 26.117], [-14.553, 13.925, 26.117], [-15.825, 19.016, 26.117], [-16.674, 16.046, 26.117], [-7.341, 10.531, 26.117]]}, "structure_relaxed_by_DFT": {"cell_angstrom": [[3.818, 3.818, 0.0], [-11.453, 7.636, 0.0], [0.0, 0.0, 31.617]], "elements": ["Sr", "Sr", "Sr", "Sr", "Sr", "O", "O", "O", "O", "O", "V", "V", "V", "V", "V", "O", "O", "O", "O", "O", "O", "O", "O", "O", "O", "Sr", "Sr", "Sr", "Sr", "Sr", "O", "O", "O", "O", "O", "V", "V", "V", "V", "V", "O", "O", "O", "O", "O", "O", "O", "O", "O", "O", "Sr", "Sr", "Sr", "Sr", "Sr", "O", "O", "O", "O", "O", "V", "V", "V", "V", "V", "O", "O", "O", "O", "O", "O", "O", "O", "O", "O", "Cd", "Cd", "Cd", "Cd", "Cd", "Cd", "Cd", "Cd", "Cd", "Cd", "Cd", "Cd", "Cd", "Cd", "Cd", "Cd", "Cd", "Cd", "Cd", "Cd", "Cd", "Cd", "Cd", "Cd", "Cd", "Cd", "Cd", "Cd", "Cd", "Cd", "Cd", "Cd", "Cd", "Cd", "Cd", "Cd"], "positions_angstrom": [[-7.636, 7.636, 5.658], [-3.818, 3.818, 5.658], [-3.818, 7.636, 5.658], [0.0, 0.0, 5.658], [0.0, 3.818, 5.658], [-5.726, 9.545, 5.5], [-1.909, 5.727, 5.5], [-5.726, 5.727, 5.5], [1.909, 1.909, 5.5], [-1.909, 1.909, 5.5], [-5.726, 9.545, 7.398], [-1.908, 5.727, 7.398], [-5.726, 5.727, 7.398], [-9.544, 9.545, 7.398], [-1.908, 1.909, 7.398], [-7.636, 9.545, 7.411], [-3.818, 5.727, 7.411], [-7.636, 5.727, 7.411], [0.0, 1.909, 7.411], [0.0, 5.727, 7.411], [-5.726, 7.636, 7.411], [-1.908, 3.818, 7.411], [-5.726, 3.818, 7.411], [-9.544, 7.636, 7.411], [1.909, 3.818, 7.411], [-7.636, 7.636, 9.326], [-3.818, 3.818, 9.326], [-3.818, 7.636, 9.326], [0.0, 0.0, 9.326], [0.0, 3.818, 9.326], [-5.727, 9.545, 9.326], [-1.909, 5.727, 9.326], [-5.727, 5.727, 9.326], [1.909, 1.909, 9.326], [-1.909, 1.909, 9.326], [-5.726, 9.544, 11.231], [-1.91, 5.728, 11.231], [-5.728, 5.726, 11.231], [1.909, 1.908, 11.229], [-1.91, 1.908, 11.23], [-7.633, 9.544, 11.243], [-3.819, 5.726, 11.246], [-7.636, 5.726, 11.235], [-0.002, 1.908, 11.239], [0.001, 5.727, 11.236], [-5.727, 7.635, 11.246], [-1.909, 3.819, 11.244], [-5.727, 3.817, 11.235], [-9.544, 7.637, 11.236], [1.909, 3.815, 11.238], [-7.638, 7.632, 13.194], [-3.821, 3.815, 13.194], [-3.813, 7.64, 13.197], [-11.452, 7.636, 13.187], [0.001, 3.82, 13.187], [-5.717, 9.556, 13.149], [-1.899, 5.736, 13.149], [-5.741, 5.714, 13.151], [1.904, 1.907, 13.145], [-1.915, 1.901, 13.146], [-5.744, 9.537, 14.978], [-1.913, 5.708, 14.978], [-5.706, 5.743, 14.979], [-9.541, 9.554, 14.972], [-1.895, 1.913, 14.974], [-7.636, 9.518, 15.038], [-3.821, 5.733, 15.03], [-7.639, 5.743, 15.095], [-0.003, 1.947, 15.054], [-0.003, 5.695, 15.08], [-5.716, 7.637, 15.032], [-1.936, 3.814, 15.038], [-5.717, 3.816, 15.094], [-9.578, 7.642, 15.08], [1.946, 3.816, 15.063], [-9.042, 11.023, 17.704], [-6.041, 11.748, 17.646], [-11.205, 13.092, 17.631], [-8.117, 13.915, 17.736], [-13.278, 15.213, 17.617], [-10.294, 16.018, 17.794], [-15.367, 17.312, 17.612], [-16.227, 14.369, 17.852], [-18.4, 16.482, 17.786], [-9.487, 12.64, 20.469], [-6.498, 13.475, 20.47], [-11.612, 14.751, 20.362], [-8.612, 15.594, 20.429], [-13.732, 16.862, 20.48], [-14.56, 13.907, 20.481], [-15.842, 18.983, 20.365], [-16.692, 16.036, 20.479], [-7.365, 10.533, 20.424], [-9.042, 10.948, 23.112], [-6.072, 11.797, 23.112], [-11.163, 13.07, 23.112], [-8.193, 13.918, 23.112], [-13.284, 15.19, 23.112], [-10.314, 16.039, 23.112], [-15.405, 17.312, 23.112], [-16.253, 14.342, 23.112], [-18.374, 16.463, 23.112], [-9.466, 12.645, 25.897], [-6.496, 13.494, 25.897], [-11.587, 14.766, 25.897], [-8.617, 15.615, 25.897], [-13.708, 16.887, 25.897], [-14.556, 13.918, 25.897], [-15.829, 19.008, 25.897], [-16.677, 16.039, 25.897], [-7.345, 10.524, 25.897]]}, "notes_on_the_results": {"known_limit": "The work to part is the strained film's, while the metal's surface energy is the unstrained one. The contact angle, the cap on the work of adhesion and any interface energy therefore mix the two, and may be biased where the strain changes the film's area by over 5%, as it does in this cell. The size of that bias wasn't calculated. There is no Hubbard U, and no spin unless the metal is a magnet, so the oxide's metal ions at the cut face may be poorly described. "}, "run_times": ["search of a film's placings with PET-MAD (111 atoms): 74 s on 16 vCPUs (Intel Xeon).", "r²SCAN+rVV10 relaxation of a slab, 5 runs (36 to 111 atoms): 76 to 881 s each on 16 vCPUs (AMD EPYC, Intel Xeon)."]}